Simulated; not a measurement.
{"fragment": "IrF6", "formula": "IrF6", "covered_by": "Al*, 12 in the cell, or 11.6 a nm²", "face": "Ir(111)", "about": "Part of a network of reactions for the thermal atomic layer deposition of Ir on itself. The slab was cut from the crystal at rev-vdW-DF2's lattice (a = 3.859 Å), and is 11.1 Å thick, with its lowest 67% of atoms held. In rev-vdW-DF2's tests of this slab with Cl, CO and an adatom, a finer k-mesh than the energies' moved an energy of adsorption by up to 0.02 eV (1.0%), a wider cell (where the site was the same) by 0.05 eV (2.3%), and more held layers by 0.06 eV (2.9%), where the percentages are of those energies' mean size.", "method": "Plane-wave PAW DFT in our DFT code. rev-vdW-DF2 made the structures and vibrations, from starts that learned potentials proposed, and r²SCAN+rVV10, optB88-vdW and RPBE are single points on those structures. optB88-vdW is close kin to rev-vdW-DF2, so their agreement shows little. RPBE has no dispersion, so it binds large fragments too weakly, to the slab and to each other. A star marks what is adsorbed. Energies are electronic, with no zero-point energy unless they say so. PET-MAD ran with D3 dispersion. The slab is Ir96, with its lowest 64 atoms held, in a cell of 1.03 nm² by 30 Å, with a dipole correction. Its k-mesh is 2×2 shifted for structures and 3×3 shifted for energies, which are extrapolated from a Gaussian smearing of 0.2 eV. Each energy had a search for lower electronic states. rev-vdW-DF2's also tested for a magnet, and the other methods have spin only where it found one. In a bond or a structure the slab's atoms are marked (s) and the layer's (l), and z is from the slab's highest atom under the layer alone. Atoms count as bonded within 1.22 times the sum of their covalent radii plus 0.1 Å, and hollows of different stacking aren't told apart. Wavenumbers are with the slab held still, so by the reduced mass the stretch of a bond to one of its atoms is too low, by up to about half where that atom is much the lighter. The layer is held still too, so the stretch of a heavy atom's bond to one of its light atoms can be several times too low. The layer serves as the surface. Its atoms stay near their places in the lowest arrangement found in which all touch the slab, and none of the slab's moves by over about 1.8 Å. Each energy is taken against that layer alone. Whatever the equation names is added to the whole layer. Whether such a layer would form, or last at a process's temperature, isn't tested here.", "the_layer_alone_in_rev-vdW-DF2": {"copies_by_their_bonds": {"Al to 3 Ir": 12}, "contacts_of_bonding_length_between_copies": {"Al–Al": 24}}, "known_errors": ["Against 9 binding energies of H, O and small molecules on Ru, Rh and Ir, derived from measurements, the mean absolute error was 0.33 eV (29% of the mean size) in rev-vdW-DF2, 0.49 (43%) in r²SCAN+rVV10, 0.33 (29%) in optB88-vdW and 0.29 (25%) in RPBE. In rev-vdW-DF2, all of them were too strong. RPBE's error is mostly that of NH₃ and two alkanes, which it binds too weakly or not at all. In rev-vdW-DF2, 7 differences between them of over 0.2 eV (0.61 on average) were 25% off, and 100% had the right sign. So rev-vdW-DF2 missed our pass mark (0.2 eV and 25%, with differences under 50% off and 85% right in sign). Trends between faces are barely tested. No measured case had a halogen, a precursor or a large ligand, or was on Mo or a compound.", "In all 26 whole reactions that were checked against tabulated enthalpies (of metal halides, carbonyls and RuO₄), all four methods put the way from the gaseous precursor to the film too far uphill, by a mean 1.6 to 1.9 eV a molecule (47% to 57% of the mean size). Their spread doesn't show this error, and how it's shared among the steps is unknown.", "That check is of clean faces. Among spectators only two values were checked, water's binding among O on Ru and CO's barrier to burning among O on Rh (with 0.44 of a layer, against the measured 0.5), and the mean absolute error was 0.18 eV (20% of the mean size) in rev-vdW-DF2, 0.33 (37%) in r²SCAN+rVV10, 0.18 (21%) in optB88-vdW and 0.27 (30%) in RPBE. These are too few for a pass.", "A lower arrangement may exist. A fragment that is no step's reactant has seldom had such a start.", "Of 161 random states and tops on covered faces, a search twice as long from another seed found one lower by over 0.1 eV for 29 (18%), by 1.12 eV at most, and only a higher one for 25. It found one for 1 of the 2 that had none.", "In 14 random cases with no spin in the narrower cells, VASP's r²SCAN+rVV10 gave the saddles' heights over their two ends within 0.008 eV of this program's on average (1.0% of their mean size), and 0.04 eV at worst."], "search": "The learned potential PET-MAD relaxed 112 starts, and then 96 changes to the lowest. The starts brought the free molecule down onto the layer, and as that could bond its centre to the surface, 72 more were docked. Another learned potential relaxed the lowest again, with more starts. DFT relaxed 3 of the proposed structures.", "reaction": "IrF6(g) → IrF6*", "its_energy_eV": {"covered": {"rev-vdW-DF2": -6.87, "r²SCAN+rVV10": -7.47, "optB88-vdW": -7.23, "RPBE": -5.66, "range": "1.81 eV, 27% of their mean size (0.60 eV without RPBE)", "signs": "agree"}, "clean": {"rev-vdW-DF2": -2.34, "r²SCAN+rVV10": -2.91, "optB88-vdW": -2.52, "RPBE": -1.21}}, "rise_from_the_clean_face_eV": {"rev-vdW-DF2": -4.53, "r²SCAN+rVV10": -4.56, "optB88-vdW": -4.71, "RPBE": -4.45, "range": "0.26 eV, 6% of their mean size (0.18 eV without RPBE)", "signs": "agree"}, "in_rev-vdW-DF2": {"bonded": "Ir to 2 Al; F to 1 Al (×3)", "bonded_on_the_clean_face": "F to 1 Ir (×3)", "bonds_to_the_slab_Å": {"Ir1–Al(l)": [2.84, 2.9], "F2–Al(l)": [1.73], "F3–Al(l)": [1.74], "F6–Al(l)": [1.73]}, "own_bonds_Å": {"Ir1–F2": 2.2, "Ir1–F3": 2.22, "Ir1–F4": 1.9, "Ir1–F5": 1.9, "Ir1–F6": 2.21, "Ir1–F7": 1.89}, "bader_charge_e": -2.7, "bader_charges_e": {"Ir1": 1.4, "F2": -0.84, "F3": -0.84, "F4": -0.53, "F5": -0.53, "F6": -0.84, "F7": -0.52}, "work_function_eV": {"the_layer_alone": 4.6, "with_it": 6.21}, "structure_Å": "Ir1 0.00 0.00 4.43; F2 -1.80 1.06 3.72; F3 -0.04 -2.04 3.55; F4 0.04 1.66 5.33; F5 -1.43 -0.86 5.32; F6 1.76 1.04 3.58; F7 1.47 -0.86 5.26; Al(l) 1.14 1.01 1.96; Al(l) -0.26 -1.38 1.96; Al(l) -2.05 1.25 2.02"}, "notes": ["IrF6* is bound differently on the clean face (F to 1 Ir (×3)), so the two faces' values are of unlike states."], "doubts": ["Some of these results are doubtful; see the notes after them."], "notes_on_the_results": {"doubts": ["IrF6* moves an atom of the slab or the layer by 1.16 Å, so it doesn't simply lie on the face as that was cut.", "In rev-vdW-DF2 1 of 3 starts of IrF6* didn't stay as they were. The lowest of those became IrF3* + 3 F*, 5.79 eV below the given state, which may be short-lived.", "On PET-MAD 105 of 112 starts of IrF6* broke up, so it may split as it lands. Its state is only the lowest that stayed whole."]}, "run_times": ["a search for a fragment's layers with the learned potential PET-MAD (116 atoms): 816 s on 16 vCPUs (AMD EPYC).", "anneals by molecular dynamics, and relaxations with a learned potential, and not DFT (108 atoms): 103 s on one shared H100.", "relaxations with a learned potential, and not DFT, 2 runs (108 to 115 atoms): 1 to 48 s each on one shared H100.", "rev-vdW-DF2 relaxation of a slab in our DFT code, 8 runs (108 to 115 atoms): 67 to 950 s each on 16 vCPUs (AMD EPYC, Intel Xeon).", "rev-vdW-DF2 single point on a slab in our DFT code, with a search for lower electronic states, 4 runs (108 to 115 atoms): 109 to 1,192 s each on 16 vCPUs (AMD EPYC, Intel Xeon).", "a search for a fragment's poses with the learned potential PET-MAD (115 atoms): 2,521 s on 16 vCPUs (AMD EPYC).", "r²SCAN+rVV10 single point on a slab in our DFT code, with a search for lower electronic states, 2 runs (108 to 115 atoms): 618 to 676 s each on 16 vCPUs (Intel Xeon).", "optB88-vdW single point on a slab in our DFT code, with a search for lower electronic states, 2 runs (108 to 115 atoms): 65 to 114 s each on 16 vCPUs (Intel Xeon).", "RPBE single point on a slab in our DFT code, with a search for lower electronic states, 2 runs (108 to 115 atoms): 79 to 115 s each on 16 vCPUs (AMD EPYC, Intel Xeon).", "rev-vdW-DF2 force constants of an adsorbate by finite differences in our DFT code, 2 runs (115 atoms): 523 to 861 s each on 16 vCPUs (AMD EPYC, Intel Xeon)."]}